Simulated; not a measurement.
{"formula": "Ta6Co16Ge7", "space_group": "Fm-3m", "property": "magnetic ground state among collinear orders", "method": {"name": "r²SCAN", "program": "dft", "known_error": "On metals of V to Ni other than oxides and halides in our tests, it told rightly whether a magnet has a net moment or is an antiferromagnet in 82 of 96, made strong magnets' net moments 14% too large on average, and gave moments to 13 of 22 that have no magnetic order. Its competing phases and elements may have used one too. Put on one zero, their energies agreed within 0.13 meV per atom in nine of ten, but about one magnetic run in fifty ended in another state."}, "notes": ["The moments are spins alone, and a site's is that within a sphere whose radius is about 0.4 of its atom's shortest bond.", "A label such as Co1 counts that element's sites, in the structure's order.", "The values with spin–orbit coupling rest on a further run, with no atom moved and the spins started along c. All the others leave it out.", "r²SCAN puts the magnetic metals Cr, Fe and Co too low in energy beside many of their compounds, so one that has been made can seem unstable, most of all where that element is among its competing phases.", "Plain r²SCAN's moments in the antiferromagnetic metals that we tested were about right where the measured ones are large, but 1 to 2 μB too high where those are about 2 μB or less. Plain r²SCAN also gives moments, small or large, to many metals that have no magnetic order."], "caution": "Some of these results are doubtful; see the notes after them.", "structure": {"cell": {"a": 11.321}, "sites": [["Ta", "24e", 0.2997, 0, 0], ["Co", "32f", 0.1188, 0.1188, 0.1188], ["Co", "32f", 0.3299, 0.3299, 0.3299], ["Ge", "4a", 0, 0, 0], ["Ge", "24d", 0, 0.25, 0.25]], "relaxed_in": "r²SCAN", "starting_structure": "a calculated one from the Materials Project"}, "values": {"magnetic_order": "antiferromagnetic", "kind_of_order_is_decided_in_this_method": true, "net_moment_μB_per_formula_unit": 0.0, "site_moments_μB": {"Co1": [1.03, -1.03], "Co2": [1.28, -1.28]}, "with_spin_orbit": {"sizes_of_spin_moments_μB": {"Co": {"from": 1.02, "to": 1.27}}}, "without_it_on_the_same_k_points": {"sizes_of_spin_moments_μB": {"Co": {"from": 1.02, "to": 1.28}}}, "list_of_orders": [{"order": "the ground state's order (spins opposed in none of the Co1–Co2 pairs at 2.53 Å and all of the Co1–Co1 pairs at 2.69 Å)", "energy_meV_per_magnetic_atom": -28}, {"order": "spins opposed in none of the Co1–Co2 pairs at 2.53 Å and 2/3 of the Co1–Co1 pairs at 2.69 Å", "energy_meV_per_magnetic_atom": -22}, {"order": "parallel spins (0.8 μB on Co)", "energy_meV_per_magnetic_atom": 0}, {"order": "spins opposed in all of the Co1–Co2 pairs at 2.53 Å and all of the Co1–Co1 pairs at 2.69 Å (0.2 μB on Co)", "energy_meV_per_magnetic_atom": 50}]}, "ground_state": {"method": "r²SCAN", "program": "dft", "energy_above_hull_meV_per_atom": 94}, "notes_on_the_results": {"notes": ["By their coarse meshes of k-points, the list's energies can be several meV off.", "Spins are parallel out to 2.56 Å, and opposed in all of the Co1–Co1 pairs at 2.69 Å and in none at 3.80 Å.", "This is the lowest state found from 78 collinear starts. The list's distances and energies, per Co, are from rougher runs with fewer k-points, on one structure close to the final one. With the two compared states relaxed and with the full k-points, this state lies 15.7 meV per Co below parallel spins. The list leaves out further states, from +23 up."]}}